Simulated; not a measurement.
{"formula": "CsPbCuS2", "space_group": "P2/c", "property": "spin–orbit splittings at the band edges", "method": {"name": "r²SCAN with spin–orbit coupling", "program": "dft", "known_error": "In our tests on 11 semiconductors with no atom heavier than tellurium, r²SCAN's split-off energies were typically 5% under the measured ones (in Carrier and Wei, arXiv:cond-mat/0403409), while its gaps are usually too narrow, and its spin splittings have had only one test against measurement (Sakano et al., arXiv:1205.3005)."}, "notes": ["The bands, and so the gap, were made self-consistent with spin–orbit coupling, with no atom moved.", "The crystal has an inversion, which with time reversal keeps every level twofold, so no band's spins are split.", "Coordinates of k are in the reciprocal axes of the conventional cell.", "The remaining notes are on the crystal's structure and ground state.", "r²SCAN+rVV10 puts Cu's and Ag's filled d levels too high, so such a compound's gap is typically 0.6 to 1.1 eV too narrow, and can close.", "With spin–orbit coupling a gap in r²SCAN+rVV10 is usually too narrow, so it needn't be nearer the real one than the gap without."], "values": {"r²SCAN_gap_without_the_coupling_eV": 1.16, "r²SCAN_gap_with_the_coupling_eV": 0.92, "valence_top_at": "zone-boundary point k = (0.5, 0.5, 0)", "conduction_bottom_at": "zone-boundary point k = (0.5, 0, 0)", "valence_spin_splitting_meV": 0, "valence_spin_splitting_coefficient_α_eV_Å": 0, "conduction_spin_splitting_meV": 0, "conduction_spin_splitting_coefficient_α_eV_Å": 0}, "structure": {"cell": {"a": 8.075, "b": 5.059, "c": 8.001, "beta": 110.31}, "sites": [["Cs", "2e", 0, 0.2591, 0.25], ["Pb", "2f", 0.5, 0.9111, 0.25], ["Cu", "2b", 0.5, 0.5, 0], ["S", "4g", 0.2862, 0.249, 0.9989]], "relaxed_in": "r²SCAN+rVV10", "starting_structure": "a calculated one from the Alexandria database"}, "ground_state": {"method": "r²SCAN+rVV10", "program": "dft", "energy_above_hull_meV_per_atom": 59, "magnetic_order": "none"}, "notes_on_the_results": {"notes": ["Without the coupling, neither edge is a threefold level that lies clear of the other bands, so no split-off energy is given."]}, "run_times": {"this_property": ["r²SCAN single point, 2 runs (10 atoms): 14 s (32 k-points) and 33 s (120 k-points) on 4 vCPUs (Intel Xeon).", "r²SCAN single point with band energies (10 atoms, 32 k-points, bands at 77 k-points): 6 s on 16 vCPUs (Intel Xeon).", "r²SCAN single point with band energies (10 atoms, 32 k-points, bands at 10 k-points): 17 s on 4 vCPUs (Intel Xeon).", "r²SCAN+SOC single point with band energies (10 atoms, 32 k-points, with a search for the band edges over many further k-points): 15 s on 16 vCPUs (Intel Xeon).", "Together these used 9.9 vCPU-minutes."]}}